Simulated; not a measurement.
{"formula": "Fe4Ir", "space_group": "I4/m", "property": "surface energy and work function", "of": {"face": "(1 1 0)", "termination": "Fe, with Fe at 0.95 Å and Ir at 1.88 Å beneath it as cut"}, "method": {"name": "r²SCAN on a slab", "program": "dft", "known_error": "In our r²SCAN tests on four faces of Fe and Ni, work functions were 0.25 to 1.0 eV too low, and Fe's mean surface energy matched measurement; other magnets' are untested."}, "notes": ["The slab was started in the crystal's magnetic order, and no other was tried at the face.", "The surface stress is rough: in our test on one face of a metal, it went from 0.8 to 1.9 N/m with the mesh and the thickness.", "The moments are sizes, for each element's outermost atoms, however deep those lie. Each is within a sphere whose radius is about 0.4 of its atom's shortest bond, so a change in that bond at the face changes the value by that alone.", "The cut breaks 59.4 Fe–Fe (2.50 to 2.88 Å) and 14.9 Fe–Ir (2.90 Å) bonds per nm², for the two new faces together.", "The slab is bare and stoichiometric. A learned potential (PET-OMat) chose its cut and starting positions, from which r²SCAN relaxed it. A reconstruction may have been missed, and no other thickness was tried.", "The values leave out spin–orbit coupling.", "The remaining notes are on the crystal's structure and ground state.", "r²SCAN puts the magnetic metals Cr, Fe and Co too low in energy beside many of their compounds, so one that has been made can seem unstable, most of all where that element is among its competing phases.", "The magnetic orders were compared without spin–orbit coupling, which is strong on Ir, and can change which is lowest.", "r²SCAN can give a metal moments that are too large, or that the real one lacks, and can choose the wrong order."], "structure": {"cell": {"a": 6.541, "c": 2.91}, "sites": [["Fe", "8h", 0.1946, 0.3977, 0], ["Ir", "2a", 0, 0, 0]], "relaxed_in": "r²SCAN", "starting_structure": "a calculated one from the Alexandria database", "slab": {"atoms": 15, "thickness_A": 13.9, "surface_cell": {"a": 2.91, "b": 4.85, "gamma": 72.5}}}, "values": {"surface_energy_J_per_m2": 2.59, "work_function_eV": 3.83, "tensile_surface_stress_averaged_over_directions_N_per_m": 1.7, "outer_atoms_move_out_from_slab_middle_A": {"Fe": -0.05}, "moment_within_spheres_of_topmost_atoms_μB": {"Fe": 3.26, "Ir": 0.81}, "their_moment_within_spheres_in_the_crystal_μB": {"Fe": 2.94, "Ir": 0.78}}, "ground_state": {"method": "r²SCAN", "program": "dft", "energy_above_hull_meV_per_atom": 5, "magnetic_order": "ferromagnetic"}, "run_times": {"this_property": ["The learned potential PET-OMat, first guess at the structure, which DFT may not use (5 atoms): 7 s on 4 vCPUs (Intel Xeon).", "The learned potential PET-OMat, screening and relaxations of candidate slabs, 4 runs (at most 96 atoms): from 25 s (1 face) to 63 s (15 faces) on 16 vCPUs, summing to 2.5 min.", "r²SCAN relaxation in a fixed cell (20 atoms, 78 k-points, spin-polarised, cell with vacuum, 5 steps): 5 s on one H100 GPU.", "r²SCAN relaxation in a fixed cell, 2 runs (spin-polarised, cell with vacuum, 5 steps): 46 s (15 atoms, 104 k-points) and 82 s (20 atoms, 64 k-points) on 16 vCPUs (AMD EPYC).", "r²SCAN single point, 3 runs (spin-polarised): from 2.0 min (5 atoms, 3,420 k-points) to 3.8 min (5 atoms, 5,415 k-points) on 4 vCPUs (AMD EPYC), summing to 8.1 min.", "r²SCAN single point, 3 runs (spin-polarised): from 32 s (5 atoms, 3,600 k-points) to 84 s (20 atoms, 144 k-points, cell with vacuum) on 16 vCPUs (AMD EPYC), summing to 2.8 min.", "Together these used 2.5 vCPU-hours and 5 s of an H100.", "These runs were for 3 cuts of its faces together."]}}